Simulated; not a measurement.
{"molecule": "Ni(EtCp)(OH)", "what": "The cross section and rate for the ionisation of (ethylcyclopentadienyl)(hydroxo)nickel by electrons, with its polarisability, in the gas", "formula": "C7H10NiO", "ligands": {"EtCp": "ethylcyclopentadienyl", "OH": "hydroxo"}, "about": "Each species is calculated as one molecule in vacuum, in its lowest form found. Molecules are chosen to fill series, and some have never been made.", "series": ["The ions of M(EtCp)(OH), in the gas", "The ions of Ni(OH)X, in the gas", "The ions of Ni(EtCp)X, in the gas", "The ions of Ni(EtCp)₂₋ₙ(OH)ₙ, in the gas"], "method": {"structure": "The lowest form found of the neutral, a triplet, from starts that the learned potential OrbMol-v2 proposed. It was relaxed in ωB97X-D3(BJ), in PySCF.", "cross_section": "The binary-encounter-Bethe (BEB) model of Kim and Rudd (Phys. Rev. A 50, 3954), a formula with no fitted constant, on the binding and kinetic energies of Hartree–Fock orbitals from PySCF 2.15.1. Those are in def2-TZVP. The level with the largest share (93%) of the orbital that ωB97X-D3(BJ)'s ion lacks is moved to ωB97M-V's vertical ionisation energy, as is any that lies above that, and the others keep Hartree–Fock's energies, which are often too deep. The rates depend strongly on those levels, so they're rougher than the peak. It's the total over all the ions that a collision gives, but leaves out excitation followed by autoionisation. Orbitals of like energies are listed together. Atoms beyond Ne have that basis uncontracted, and SBKJC core potentials, after Huo and Kim (Chem. Phys. Lett. 319, 576). Ionisation from those cores is left out.", "on_G₀W₀'s_levels": "The same sum, on ωB97X-D3(BJ)'s orbitals in that basis, with their binding energies from PySCF's G₀W₀ (density-fitted, by analytic continuation), and with no level moved. Each estimates a band of the photoelectron spectrum, without spin–orbit coupling, though beyond about 20 eV a real band often breaks up into satellites. Levels that DFT puts deeper than 40 eV only keep DFT's energies, and are marked so. A level's make-up is Löwdin's, in the free atoms' orbitals. Each spin has levels of its own, which only roughly stand for the ion's multiplets.", "dipole_and_polarisability": "ωB97M-V without its VV10 term, in PySCF, with all electrons in x2c-TZVPPall and diffuse functions. The polarisability is the electronic part alone, from the dipole in small static fields."}, "checks_against_measurements": ["On 1 measured peak cross section of a transition metal's compound, BEB on Hartree–Fock's levels is off by 0.30 Å² (2.0%), but that is too few to judge. BEB on G₀W₀'s levels is off by 9.7%.", "The rates, and the cross sections away from the peak, aren't checked.", "On 23 measured first photoelectron bands of transition metals' compounds (mostly closed shells), G₀W₀ is off by a mean of 0.25 eV (2.6%) and at most 0.7 eV, which passes the limit of 5% that was set beforehand. Their deeper levels aren't checked.", "On 16 measured polarisabilities (of hydrides, halides, three metallocenes and OsO4), ωB97M-V is off by a mean of 0.31 Å³ (3.6%), which passes the limit of 6% that was set beforehand, as do its trends. It had no case like this one, so this counts as unchecked."], "doubts": ["Some of these results are doubtful; see the notes after them."], "vertical_ionisation_energy_eV": {"ωB97M-V": 8.05, "PBE0-D3(BJ)": 7.93, "r²SCAN-D4": 7.58, "B2GP-PLYP-D3(BJ)": 8.22}, "Hartree–Fock_orbitals_[binding_eV,kinetic_eV,electrons]": [[8.6, 40.5, 1, "moved to the ionisation energy"], [8.8, 38.9, 1], [9.1, 35.1, 1], [9.5, 34.1, 1], [11.8, 57.4, 1], [12.1, 65.1, 3], [13.2, 33.3, 2], [13.5, 36.2, 2], [13.8, 34.3, 2], [14.6, 36.4, 1], [14.6, 41.5, 1], [14.8, 112.8, 1], [14.9, 34.1, 1], [14.9, 57.9, 1], [15.2, 37.4, 3], [15.2, 44.2, 1], [15.5, 97.8, 1], [15.8, 157.3, 1], [16.0, 31.9, 1], [16.1, 105.6, 1], [16.2, 186.8, 1], [16.9, 26.7, 2], [18.1, 97.7, 1], [18.1, 187.5, 1], [18.3, 229.8, 1], [18.6, 94.5, 1], [19.1, 70.2, 1], [19.6, 118.9, 1], [20.0, 44.9, 1], [20.4, 109.0, 2], [20.5, 37.6, 1], [20.6, 162.8, 1], [20.7, 226.8, 1], [23.2, 36.2, 1], [23.2, 40.2, 1], [26.2, 41.8, 3], [26.6, 45.2, 1], [28.8, 36.7, 2], [32.4, 38.5, 2], [33.8, 73.2, 2], [85.8, 125.6, 3], [92.3, 127.3, 2], [94.1, 128.1, 1], [132.4, 66.2, 1], [138.4, 66.9, 1], [305.8, 435.9, 14], [557.4, 794.4, 2]], "BEB_cross_section_Å²": {"10 eV": 0.396, "12 eV": 1.06, "15 eV": 2.53, "20 eV": 6.22, "30 eV": 12.1, "50 eV": 17.5, "70 eV": 19.0, "100 eV": 19.0, "200 eV": 15.9, "500 eV": 9.81, "1000 eV": 6.1}, "its_peak": {"eV": 83, "Å²": 19.2}, "BEB_rate_coefficient_for_Maxwellian_electrons_m³_per_s": {"kT = 2 eV": {"value": 5.8e-16, "with_the_methods'_highest_and_lowest_ionisation_energies": [5.6e-16, 6.5e-16]}, "kT = 3 eV": {"value": 4e-15, "with_the_methods'_highest_and_lowest_ionisation_energies": [3.9e-15, 4.2e-15]}, "kT = 5 eV": {"value": 2.4e-14, "with_the_methods'_highest_and_lowest_ionisation_energies": [2.4e-14, 2.5e-14]}, "kT = 10 eV": {"value": 1.2e-13, "with_the_methods'_highest_and_lowest_ionisation_energies": [1.2e-13, 1.3e-13]}}, "on_G₀W₀'s_levels": {"G₀W₀_levels_[binding_eV,kinetic_eV,electrons,make-up]": [[8.1, 68.5, 1, "77% C 2p"], [8.3, 70.2, 1, "78% C 2p"], [9.1, 49.6, 1, "72% C 2p"], [9.3, 50.7, 1, "71% C 2p"], [9.7, 171.0, 1, "66% Ni 3d, 23% O 2p"], [9.9, 115.8, 1, "47% O 2p, 39% Ni 3d"], [9.9, 188.9, 2, "75% Ni 3d"], [10.4, 69.5, 1, "78% O 2p"], [10.4, 84.2, 1, "66% O 2p"], [10.8, 131.1, 1, "49% O 2p, 41% Ni 3d"], [11.2, 179.4, 3, "66% Ni 3d"], [11.9, 120.7, 1, "43% Ni 3d, 31% C 2p"], [12.4, 36.7, 2, "64% C 2p, 32% H 1s"], [12.4, 57.7, 1, "59% C 2p, 25% H 1s"], [12.7, 56.0, 1, "69% C 2p"], [12.9, 35.4, 1, "75% C 2p"], [13.0, 90.3, 1, "53% C 2p, 24% Ni 3d"], [13.2, 68.9, 1, "61% C 2p"], [13.5, 65.2, 1, "60% C 2p, 20% H 1s"], [13.6, 35.7, 2, "75% C 2p"], [13.7, 52.9, 1, "67% C 2p"], [13.9, 34.2, 2, "74% C 2p"], [13.9, 94.7, 1, "52% C 2p, 31% Ni 3d"], [13.9, 131.9, 1, "50% Ni 3d, 31% C 2p"], [14.6, 63.9, 1, "57% C 2p"], [14.8, 32.2, 1, "69% C 2p, 21% H 1s"], [15.6, 35.0, 2, "56% C 2p, 24% H 1s"], [15.6, 58.9, 1, "44% O 2p, 25% C 2p"], [15.8, 70.6, 1, "47% O 2p"], [17.0, 36.7, 2, "60% C 2p, 20% H 1s"], [18.1, 34.9, 3, "51% C 2p, 24% H 1s"], [18.3, 36.9, 1, "51% C 2p, 24% C 2s"], [20.6, 37.1, 2, "38% C 2s, 31% C 2p"], [22.6, 42.1, 4, "54% C 2s, 29% C 2p"], [24.8, 37.3, 2, "60% C 2s, 20% C 2p"], [27.4, 40.4, 2, "62% C 2s, 24% C 2p"], [28.9, 72.7, 2, "72% O 2s"], [73.8, 125.2, 3, "100% Ni 3p", "DFT's"], [75.8, 126.3, 2, "100% Ni 3p", "DFT's"], [77.4, 126.6, 1, "99% Ni 3p", "DFT's"], [114.8, 65.9, 1, "98% Ni 3s", "DFT's"], [117.2, 66.4, 1, "98% Ni 3s", "DFT's"], [279.9, 435.5, 14, "99% C 1s", "DFT's"], [521.6, 793.9, 2, "100% O 1s", "DFT's"]], "BEB_cross_section_Å²": {"10 eV": 0.335, "12 eV": 1.16, "15 eV": 3.2, "20 eV": 7.53, "30 eV": 14.2, "50 eV": 20.3, "70 eV": 22.1, "100 eV": 22.2, "200 eV": 18.7, "500 eV": 11.6, "1000 eV": 7.25}, "its_peak": {"eV": 85, "Å²": 22.3}, "BEB_rate_coefficient_for_Maxwellian_electrons_m³_per_s": {"kT = 2 eV": 6.5e-16, "kT = 3 eV": 4.6e-15, "kT = 5 eV": 2.8e-14, "kT = 10 eV": 1.5e-13}, "agreement": "Its first level, at 8.06 eV, is within 1% of ωB97M-V's vertical ionisation energy. Its peak is 16% above that on Hartree–Fock's levels, and its rate at kT = 3 eV is 17% above theirs."}, "in_ωB97M-V": {"dipole_moment_D": 2.1, "mean_polarisability_Å³": 15.7}, "atoms_in_ωB97X-D3(BJ)_Å": "Ni 0.000 0.000 0.000; C 0.826 -1.978 -0.158; C 1.710 -1.070 -0.819; C 2.079 -1.076 -2.279; C 0.881 -1.240 -3.216; C 2.164 -0.137 0.160; C 1.570 -0.466 1.414; C 0.743 -1.607 1.217; H 0.296 -2.807 -0.626; H 2.608 -0.137 -2.509; H 2.806 -1.888 -2.458; H 0.147 -0.435 -3.056; H 1.198 -1.218 -4.271; H 0.366 -2.199 -3.045; H 2.834 0.701 -0.032; H 1.708 0.072 2.351; H 0.142 -2.103 1.978; O -1.053 1.246 -0.671; H -0.783 1.949 -1.265", "notes_on_the_results": {"doubts": ["In ωB97M-V, Ni(EtCp)(OH)⁺ at the neutral's structure is a mixture of spins (⟨S²⟩ is 1.21, against 0.75 for a pure doublet), and no energy is corrected for that."]}, "run_times": ["ωB97X-D3(BJ) relaxations of a neutral species, with its vibrations, and its single points in four functionals and with spin–orbit coupling, and its ions at that structure, its Hartree–Fock orbitals and its dipole in small fields, in PySCF (19 atoms): 1,928 s on 8 vCPUs (AMD EPYC).", "ωB97X-D3(BJ) single points of a neutral and its cation, with the neutral's Hartree–Fock orbitals and G0W0 levels, in PySCF (19 atoms): 327 s on 8 vCPUs (AMD EPYC)."]}